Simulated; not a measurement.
{"formula": "CuIn2AsS2", "space_group": "I-4m2", "property": "lattice thermal conductivity", "of": {"temperature_K": 600}, "method": {"name": "the phonons' Boltzmann equation with three-phonon, four-phonon and isotope scattering but none by electrons, and wave-like tunnelling between branches, on forces from r²SCAN", "program": "The DFT code, phono3py 4.13 and FourPhonon 1.3, with our own scripts for the force constants", "known_error": "In our tests near 300 K, some in PBEsol, crystals that were too anharmonic for this method or had imaginary modes came out at 0.3 to 4 times the measured value."}, "notes": ["The crystal is taken as perfectly ordered, and any mixing of its elements on one kind of site, as in a solid solution, would usually lower the conductivity, and greatly if their masses differ widely.", "In r²SCAN the crystal has no gap, or one of under 0.1 eV. Heat that electrons carry, which is most of a good metal's, is left out, and so is their scattering of phonons. In our test, InAs, InSb and black phosphorus, whose calculated gaps are under 0.1 eV, came within 13% of their measured conductivities. Cu, TiC and θ-TaN came within 15% of the lattice's part in published calculations that have that scattering, but W was 4 times as high. Al was about 2 to 3.5 times as high as published even without it. TiN, HfN, TaC and NbC, which were checked for their high values, were 4 to 9 times as high as published lattice parts.", "The supercells' electrons are smeared by 0.2 eV, which weakens any anomaly that comes from the Fermi surface.", "Wavevectors q are in the reciprocal axes of the conventional cell.", "The remaining notes are on the crystal's structure and ground state.", "r²SCAN puts Cu's and Ag's filled d levels too high, so such a compound's gap is typically 0.6 to 1.1 eV too narrow, and can close."], "caution": "Some of these results are doubtful; see the notes after them.", "structure": {"cell": {"a": 4.098, "c": 16.815}, "sites": [["Cu", "2a", 0, 0, 0], ["In", "4e", 0, 0, 0.345], ["As", "2c", 0, 0.5, 0.25], ["S", "4f", 0, 0.5, 0.5676]], "relaxed_in": "r²SCAN", "starting_structure": "a calculated one, made by putting other elements into a structure from the Materials Project or the Crystallography Open Database and relaxing it with the learned potential PET-OMat"}, "values": {"conductivity_W_per_m_K": null}, "ground_state": {"method": "r²SCAN", "program": "dft", "energy_above_hull_meV_per_atom": 34, "magnetic_order": "none"}, "notes_on_the_results": {"notes": ["The conductivity isn't settled, since in displacements as large as thermal motion's at 600 K the cubic forces are 30.0% of the harmonic ones, and we trust force constants of the lattice at rest only up to 30%. Its phonons' widths are on average 6.2% of their frequencies. The fitted force constants give no imaginary phonon.", "The solution itself came to 2.63 W/(m K), as a mean over directions. That and the figures below may be far off, and count as no values. In our tests, crystals that were too anharmonic mostly came out at 0.4 to 0.9 times their measured conductivities, but CuI at 4 times. The force constants were fitted to the forces in 156 randomly displaced supercells, without the long-range forces of Born charges, which need a gap.", "By direction, the solution came to 2.87 W/(m K) in the plane of a and b, and 2.14 along c.", "The heat capacity is 1.73 MJ/(m³ K). In displacements as large as classical thermal motion's, the cubic forces are 30% of the harmonic ones. The strongest bonds set that figure, which says little of a loosely held atom. Over all the modes, most of which carry little heat, the phonons' widths are on average 6.2% of their frequencies, and would be 3.5% without four-phonon scattering. Four-phonon collisions make 30% of the scattering of those that carry the heat.", "Half of the heat is carried by phonons below 31 cm⁻¹, and nine tenths below 63, in a spectrum that reaches 321 and whose widest gap runs from 168 to 209. Half is carried by free paths of over 53 nm, in modes that hold 0.61% of the heat capacity. Half is carried by phonons that are faster than 2.1 km/s, and half by those that live longer than 22 ps. These medians follow whichever modes still carry the heat, so more scattering can raise them.", "By frequency, in steps of 10 cm⁻¹ from zero, the shares of the heat are 3, 21, 23, 19, 15, 8, 3, 2 and 2%, with 4% above 90. By branch, counted from the lowest at each wavevector, the first 6 carry 38, 32, 17, 3, 2 and 1%, and the other 12 together 7%.", "These are the 8 modes with the largest shares of the heat on this mesh of 1,734 wavevectors, each with its number of equivalent wavevectors, its frequency, speed and lifetime, and their joint share: branch 2 at q = (1/17, 0, 0), ×4, 12 cm⁻¹, 2.6 km/s, 180 ps, 4.8%; branch 2 at q = (1/17, 0, 1/3), ×8, 18 cm⁻¹, 2.1 km/s, 81 ps, 3.6%; branch 3 at q = (1/17, 0, 0), ×4, 23 cm⁻¹, 4.6 km/s, 38 ps, 3.5%; branch 3 at q = (1/17, 0, 1/3), ×8, 37 cm⁻¹, 4.3 km/s, 18 ps, 3.2%; branch 1 at q = (1/17, 0, 0), ×4, 8 cm⁻¹, 1.7 km/s, 220 ps, 2.6%; branch 1 at q = (1/17, 0, 1/3), ×8, 16 cm⁻¹, 2.0 km/s, 65 ps, 2.5%; branch 3 at q = (1/17, 1/17, 0), ×4, 29 cm⁻¹, 4.2 km/s, 37 ps, 2.5%; branch 1 at q = (2/17, 1/17, 1/3), ×16, 23 cm⁻¹, 2.1 km/s, 38 ps, 2.1%. The modes nearest Γ also stand for the longer waves that the mesh misses, so their shares, and those of the lowest frequencies, depend on the mesh. The four-phonon rates are sampled at random, so the lifetime and share of a mode that is scattered mostly that way can be far off.", "It would be 46% higher without four-phonon scattering, the same with one isotope of each element, and the same by relaxation times, which treat every collision as resisting the flow. Tunnelling between modes gives 5% of it, or 0.14 W/(m K), which is left out of the shares of the heat above. Our own correction for the longest sound waves, which phono3py's mesh samples poorly, gives 13% of the conductivity. In grains of 100 nm, whose walls scatter every phonon, it is 1.65 W/(m K), or 63% as much. Of the heat in those grains, tunnelling aside, half is carried below 40 cm⁻¹ and nine tenths below 82, and the lowest three branches carry 79%. With the bulk crystal's tunnelling, the conductivity within such a grain is 1.91 W/(m K) along a, 1.91 along b and 1.12 along c. Tunnelling isn't calculated again for the mean values without four-phonon scattering, with one isotope of each element and in grains, but is held at 0.14 W/(m K).", "By the fitted force constants, the lowest optical mode at Γ is 49 cm⁻¹, moving the atoms mostly perpendicular to c, with 58% of its kinetic energy on In, 17% on As and 16% on Cu; and the lowest mode of the waves that double the cell, at q = (1/2, 0, 1/2), is 36 cm⁻¹, moving the atoms mostly perpendicular to c, with 64% of its kinetic energy on In and 35% on As. Under 40 cm⁻¹ the fit can be off by tens of cm⁻¹, and can hide a weak instability.", "At 600 K its phonons are strongly damped. Heat then also shifts their frequencies, which is left out, and can change the value by a third or more.", "A separate calculation of its harmonic spectrum, by frozen waves, found no imaginary mode at its own wavevectors."]}, "run_times": {"this_property": ["Drawing of randomly displaced supercells: 1 s on 4 vCPUs (AMD EPYC).", "r²SCAN single point, 156 runs: from 8 s (18 atoms, 45 k-points) to 52 s (30 atoms, 4×4×4 k-mesh) on 16 vCPUs, summing to 49 min.", "r²SCAN single point, 4 runs (18 atoms, 36 k-points): 26 to 37 s each on 4 vCPUs (AMD EPYC), summing to 2.2 min.", "phono3py and FourPhonon, phonon Boltzmann transport with three-phonon scattering and randomly sampled four-phonon processes, after a fit of force constants to given forces (6 atoms, 1,734 three-phonon q-points): 3.4 min on 16 vCPUs (Intel Xeon).", "Together these used 14 vCPU-hours."]}}